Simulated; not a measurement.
{"formula": "CsRb4NaBi2", "space_group": "P-6m2", "property": "band gap", "method": {"name": "HSE06, without phonons or spin–orbit coupling, but for the values that name the coupling", "program": "dft", "known_error": "In our tests HSE06 closed several narrow gaps, of up to 0.3 eV, and an optical one of 0.75 eV. A zero can also be false where the real crystal has a lower symmetry."}, "values": {"band_gap_eV": 0.0, "band_gap_with_spin_orbit_eV": 0.0}, "structure": {"cell": {"a": 6.28, "c": 11.317}, "sites": [["Cs", "1a", 0, 0, 0], ["Rb", "2h", "1/3", "2/3", 0.335], ["Rb", "2i", "2/3", "1/3", 0.1651], ["Na", "1b", 0, 0, 0.5], ["Bi", "1c", "1/3", "2/3", 0], ["Bi", "1f", "2/3", "1/3", 0.5]], "relaxed_in": "r²SCAN+rVV10", "starting_structure": "a calculated one from the Open Quantum Materials Database"}, "ground_state": {"method": "r²SCAN+rVV10", "program": "dft", "energy_above_hull_meV_per_atom": 68, "band_gap_eV": 0.0, "band_gap_with_spin_orbit_eV": 0.0, "magnetic_order": "none"}, "notes_on_the_results": {"notes": ["The valence and conduction bands overlap, by at least 0.08 eV.", "When HSE06 is made self-consistent with spin–orbit coupling, any gap is still under 0.05 eV.", "The remaining notes are on the crystal's structure and ground state.", "Spin–orbit coupling takes the ground state's density of states at the Fermi level from 0.09 to 0.00 per eV per atom."]}, "run_times": {"this_property": ["HSE06 single point with band energies (8 atoms, 75 k-points, bands at 7 k-points): 88 s on 16 vCPUs (Intel Xeon).", "HSE06+SOC single point with band energies (8 atoms, 75 k-points, bands at 2 k-points): 4.2 min on 32 vCPUs (Intel Xeon).", "Together these used 2.7 vCPU-hours."]}}